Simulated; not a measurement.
{"title": "CH₃F breaking its C–F bond, on bare Re(0001)", "sort": "an etchant's dissociation", "process": "chemical etching, by neutral molecules or atoms in a vacuum, with no ions, light or solvent", "equation": "the surface + CH₃F(g) → CH₃ (on 3 Re) + F (on 3 Re)", "notation": "A star marks an atom that is bound to the rest of the solid, a dot a dangling bond, and (g) one molecule or atom in the gas.", "surface": "bare Re(0001).", "molecules": ["CH₃F, fluoromethane"], "series": [{"series": "A molecule breaks one of its bonds on a bare surface (the surface: bare Re(0001))", "what_changes": "the etchant", "here": "CH₃F"}, {"series": "A molecule breaks one of its bonds on a bare surface (the etchant: CH₃F)", "what_changes": "the surface and its site", "here": "bare Re(0001)"}], "method": {"slab": "The slab was cut from the bulk crystal, with 4 atomic layers. The lowest 2 are held at the bulk's places. For this record DFT relaxed all but the 32 held atoms of the slab's 64 (Re₆₄), in a periodic cell of 11.01 by 11.01 Å at 120° (1.05 nm²) that is 22.5 Å high.", "dft": "Plane-wave PAW DFT, with a cutoff of 570 eV (around which the plane waves fade out), a 3×3 mesh of k-points centred on Γ, Gaussian smearing of 0.2 eV and a dipole correction. Each gas is one molecule in a box, at the same cutoff. Structures were converged on r²SCAN+rVV10's own forces, to 0.03 eV/Å unless a doubt says otherwise, by our optimiser, in which a learned potential only chooses the next point. Each energy is then a single point with a search for lower electronic states, magnetic ones included. The values in rev-vdW-DF2 and RPBE are such single points on r²SCAN+rVV10's structures, and not those methods' own minima or saddles. RPBE has no dispersion term, so can put a state that dispersion binds, as it does a large adsorbed molecule, far too high.", "search": "Paths were searched with the potential PET-MAD (PET-MAD-S 1.6, learned from r²SCAN without spin), with D3(BJ) added. From 2 choices of reacting atoms it relaxed 121 poses with the bonds half made, tried to climb from 23 of them to saddles, and drove the bonds from 10 other starts, and found 6 paths, repeats included. The choices were of these sorts: with only F drawn to Re; with F drawn to Re and C to Re. 2 of the lowest paths were then tried in DFT. The record gives one that runs downhill from the gas if there is one, and otherwise the lowest, preferring those without side reactions. Each saddle has a negative curvature in DFT, and was followed down on both sides. A lower path, or another reaction altogether, may exist. Any barrier between the gas and the path's start wasn't searched for in DFT. Beside those counts, a second search from 37 new starts, with another learned potential, offered DFT no further path. The lowest product was sought from poses of the whole gas, and then by 404 relaxations in another learned potential, with the fragments set down at random sites or as in like cases' products. DFT relaxed 4 of the forms that those searches gave. The times that are listed leave out those searches' runs on the potentials.", "zero_point_terms": "They are harmonic, from the vibrations of 7 atoms at and around the reacting bonds, with all the others held.", "warnings": "The optimiser's points go through the program's interface for dynamics, which can warn of a trajectory's energy whenever the search jumps to an unrelated structure. A real change of electronic state at a given structure shows against its single point, and is then listed as a doubt."}, "known_errors": ["This sort of step hasn't been checked against measurements. Where 17 saddles from the same search were set against experiments, mostly for small molecules on silicon and metals, r²SCAN+rVV10's energy from the gas was off by 0.38 eV on average (70% of their mean size), and too low in 16. In a related check of 14 measured bonds of H, O, Cl and I atoms to metals, r²SCAN+rVV10 overbound by a mean 12% (28% in the four with a halogen), where RPBE erred by 5%.", "In a random 44 steps with a whole barrier, a harder search from another seed moved that by a mean 0.04 eV (3%), and lowered no highest saddle by over 0.05 eV, but in two it found only a barrier 0.3 or 0.5 eV (5 or 48%) higher. Of eight with a partial or stray path, it lowered one by 1.05 eV (75% of those barriers' mean). Of 11 with no barrier, it gave a saddle in one. ", "Energies are electronic ones, extrapolated to no smearing, with no zero-point, thermal or entropy terms and no spin–orbit coupling. They hold for this slab and coverage, and the slab's size wasn't varied for this case."], "reacting_bonds": {"mechanism_searched": "One C–F bond parts. The halves were drawn towards open atoms of the surface, but are free to end anywhere, or to part further.", "site_and_mechanism": "with F drawn to Re and C to Re", "bonds_to_break": ["F69–C65"], "pairs_that_the_search_drew_together": ["Re49–F69", "Re50–C65"]}, "outcome": "One saddle was found on the path. The lowest product found with no other bond of the gas parted is another form of CH₃ (on 3 Re) + F (on 3 Re).", "values": [{"quantity": "barrier", "definition": "The energy of the saddle less that of the path's start.", "eV": {"r²SCAN+rVV10": 1.2, "rev-vdW-DF2": 1.14, "RPBE": 1.2}, "agreement": "The slab's 2 methods with dispersion span 0.06 eV, or 5% of r²SCAN+rVV10's value.", "zero_point_term_to_add_eV": {"r²SCAN+rVV10": -0.14}}, {"quantity": "saddle's energy from the gas", "definition": "The energy of the saddle less that of the reactants apart. It's negative where the saddle lies below the gas's level.", "eV": {"r²SCAN+rVV10": 0.78, "rev-vdW-DF2": 0.87, "RPBE": 1.38}, "agreement": "The slab's 2 methods with dispersion agree on the sign, and span 0.09 eV, or 12% of r²SCAN+rVV10's value. RPBE, without dispersion, has the same sign as r²SCAN+rVV10.", "zero_point_term_to_add_eV": {"r²SCAN+rVV10": -0.1}}, {"quantity": "reverse barrier", "definition": "The energy of the saddle less that of the path's end.", "eV": {"r²SCAN+rVV10": 2.94, "rev-vdW-DF2": 2.55, "RPBE": 2.16}, "agreement": "The slab's 2 methods with dispersion span 0.39 eV, or 13% of r²SCAN+rVV10's value.", "zero_point_term_to_add_eV": {"r²SCAN+rVV10": -0.02}}, {"quantity": "largest rise", "definition": "Each method's own largest rise from one state to a later one, between the reactants and the products, among the states that it calculated. In r²SCAN+rVV10 it's from the path's start to the saddle.", "eV": {"r²SCAN+rVV10": 1.2, "rev-vdW-DF2": 1.14, "RPBE": 1.38}, "agreement": "The slab's 2 methods with dispersion span 0.06 eV, or 5% of r²SCAN+rVV10's value.", "zero_point_term_to_add_eV": {"r²SCAN+rVV10": -0.14}}, {"quantity": "adsorption energy", "definition": "The energy of the path's start less that of the reactants apart. It's negative where the gas binds, before it reacts. Only places near the reacting sites were searched.", "eV": {"r²SCAN+rVV10": -0.42, "rev-vdW-DF2": -0.27, "RPBE": 0.18}, "agreement": "The slab's 2 methods with dispersion agree on the sign, and span 0.15 eV, or 36% of r²SCAN+rVV10's value. RPBE, without dispersion, has the opposite sign to r²SCAN+rVV10.", "zero_point_term_to_add_eV": {"r²SCAN+rVV10": 0.04}}, {"quantity": "reaction energy", "definition": "The energy of the path's end less that of the reactants apart. It's negative where the step releases energy. The product is the minimum in which this path ends, and may not be the lowest.", "eV": {"r²SCAN+rVV10": -2.15, "rev-vdW-DF2": -1.68, "RPBE": -0.78}, "agreement": "The slab's 2 methods with dispersion agree on the sign, and span 0.47 eV, or 22% of r²SCAN+rVV10's value. RPBE, without dispersion, has the same sign as r²SCAN+rVV10.", "zero_point_term_to_add_eV": {"r²SCAN+rVV10": -0.09}}, {"quantity": "reaction energy to the lowest product found", "definition": "The energy of the same bond's splitting, to the lowest product of a separate search over sites and conformers, which a learned potential proposed and DFT relaxed. No path to that product was calculated. This case's series take this value. In it C65 is bonded to H66, H68, H67, Re59, Re54 and Re58; F69 is bonded to Re64, Re49 and Re52.", "eV": {"r²SCAN+rVV10": -2.34, "rev-vdW-DF2": -1.86, "RPBE": -0.97}, "agreement": "The slab's 2 methods with dispersion agree on the sign, and span 0.48 eV, or 21% of r²SCAN+rVV10's value. RPBE, without dispersion, has the same sign as r²SCAN+rVV10."}], "rate_constants": {"about": "log₁₀ of rates in s⁻¹ over one saddle at one site, by harmonic transition-state theory. Each takes its method's energies, and r²SCAN+rVV10's quantum vibrations of the atoms that the zero-point terms cover, with those under 50 cm⁻¹ raised to that. The spread is that of the methods with dispersion. It isn't the whole error, since tunnelling, other paths, anharmonic motion and the other atoms' entropy are left out. None is given where a barrier is too low for the theory, or from a molecule that the method binds by under 3kT. They haven't been checked against measurements, and aren't rates of growth or etching.", "tables": [{"of": "From the gas over the saddle. It's for a free site and an ideal gas at 1 Torr, and holds while adsorbed molecules mostly desorb again. None is given where they would mostly fill the site.", "rates": [{"celsius": 25, "log10_per_second": {"r²SCAN+rVV10": -8.9, "rev-vdW-DF2": -10.3, "RPBE": -19.0}, "spread_in_decades": 1.4}, {"celsius": 250, "log10_per_second": {"r²SCAN+rVV10": -3.4, "rev-vdW-DF2": -4.2, "RPBE": -9.2}, "spread_in_decades": 0.8}, {"celsius": 600, "log10_per_second": {"r²SCAN+rVV10": -0.2, "rev-vdW-DF2": -0.7, "RPBE": -3.7}, "spread_in_decades": 0.5}]}, {"of": "From the path's start over the saddle. The molecule can desorb instead, so this doesn't rank gases by how readily they react.", "rates": [{"celsius": 25, "log10_per_second": {"r²SCAN+rVV10": -4.9, "rev-vdW-DF2": -3.9, "RPBE": null}, "spread_in_decades": 1.0}, {"celsius": 250, "log10_per_second": {"r²SCAN+rVV10": 3.1, "rev-vdW-DF2": 3.7, "RPBE": null}, "spread_in_decades": 0.6}, {"celsius": 600, "log10_per_second": {"r²SCAN+rVV10": 7.5, "rev-vdW-DF2": 7.8, "RPBE": null}, "spread_in_decades": 0.3}]}, {"of": "Backwards from the path's end over the saddle.", "rates": [{"celsius": 25, "log10_per_second": {"r²SCAN+rVV10": -35.0, "rev-vdW-DF2": -28.5, "RPBE": -21.9}, "spread_in_decades": 6.5}, {"celsius": 250, "log10_per_second": {"r²SCAN+rVV10": -13.3, "rev-vdW-DF2": -9.6, "RPBE": -5.8}, "spread_in_decades": 3.7}, {"celsius": 600, "log10_per_second": {"r²SCAN+rVV10": -1.7, "rev-vdW-DF2": 0.5, "RPBE": 2.8}, "spread_in_decades": 2.2}]}]}, "states": {"about": "All of these are r²SCAN+rVV10's, unless a key names another method. An atom's number is its place in the cell, and a bonded neighbour is any atom within about 1.3 times the sum of the covalent radii, which at a saddle can be a mere contact. Energies count from the surface before the step, with any arriving gas far away. An imaginary wavenumber is from DFT's curvature along a direction that the optimiser's model gave, so its size is a lower limit. Stiff vibrations are the harmonic ones above 1300 cm⁻¹, of the atoms around the reacting bonds alone. Atoms' moments are Hirshfeld's. Where a molecule has no bound empty level, its LUMO is a state of its box. A d band's centre is taken from 10 eV below the Fermi level to 5 eV above. The dipole is the whole cell's, and is positive where its positive end is on top.", "in_order": [{"state": "the surface before the step", "is": "a minimum", "bonded_neighbours_Å": {"Re49": "9 Re at 2.62 to 2.75", "Re50": "9 Re at 2.63 to 2.75"}, "bader_charges_e": {"Re49": -0.08, "Re50": -0.08}, "work_function_eV": 5.12, "d_band_centres_from_the_fermi_level_eV": {"Re49": -0.62, "Re50": -0.62}, "dipole_e_Å": 0.11}, {"state": "the arriving gas", "is": "a molecule of CH₃F", "lengths_Å": {"F69–C65": 1.39}, "stiff_vibrations_per_cm": [1481, 1491, 1491, 3025, 3110, 3112], "bonded_neighbours_Å": {"C65": "H67 1.09, H68 1.09, H66 1.09, F69 1.39", "F69": "C65 1.39"}, "bader_charges_e": {"C65": 0.62, "F69": -0.67}, "homo_lumo_gap_eV": {"r²SCAN+rVV10": 8.36}}, {"state": "the path's start", "is": "a minimum", "energy_eV": -0.42, "lengths_Å": {"F69–C65": 1.42, "Re49–F69": 3.67, "Re50–C65": 3.45}, "stiff_vibrations_per_cm": [1458, 1469, 1475, 3027, 3120, 3147], "bonded_neighbours_Å": {"Re49": "9 Re at 2.61 to 2.76", "Re50": "F69 2.45, 9 Re at 2.64 to 2.76", "C65": "H66 1.09, H67 1.09, H68 1.09, F69 1.42", "F69": "C65 1.42, Re50 2.45"}, "bader_charges_e": {"Re49": -0.07, "Re50": 0.06, "C65": 0.53, "F69": -0.69, "sum over the atoms from the gas": -0.03}, "work_function_eV": 4.44, "dipole_e_Å": 0.5, "other_bonds_since_the_reactants": "Re50–F69 formed"}, {"state": "the saddle", "is": "a saddle", "energy_eV": 0.78, "lengths_Å": {"F69–C65": 1.94, "Re49–F69": 2.87, "Re50–C65": 3.8}, "imaginary_wavenumber_per_cm": 526, "stiff_vibrations_per_cm": [1408, 1413, 3107, 3276, 3295], "bonded_neighbours_Å": {"Re49": "9 Re at 2.61 to 2.80", "Re50": "F69 2.29, 9 Re at 2.64 to 2.80", "C65": "H66 1.08, H68 1.08, H67 1.08", "F69": "Re50 2.29, Re61 2.31"}, "bader_charges_e": {"Re49": -0.03, "Re50": 0.09, "C65": 0.08, "F69": -0.66, "sum over the atoms from the gas": -0.37}, "moments_muB": {"cell": 0.54, "Re49": -0.01, "Re50": 0.01, "C65": 0.38, "F69": 0.0}, "work_function_eV": 4.52, "dipole_e_Å": 0.46, "other_bonds_since_the_reactants": "Re61–F69 formed"}, {"state": "the path's end", "is": "a minimum", "energy_eV": -2.15, "lengths_Å": {"F69–C65": 2.94, "Re49–F69": 2.19, "Re50–C65": 2.33}, "stiff_vibrations_per_cm": [1371, 2653, 2743, 2945], "bonded_neighbours_Å": {"Re49": "F69 2.19, 9 Re at 2.62 to 2.86", "Re50": "F69 2.27, C65 2.33, 9 Re at 2.64 to 2.89", "C65": "H66 1.10, H68 1.12, H67 1.13, Re51 2.30, Re50 2.33, Re62 2.34", "F69": "Re49 2.19, Re61 2.22, Re50 2.27"}, "bader_charges_e": {"Re49": 0.12, "Re50": 0.23, "C65": -0.53, "F69": -0.71, "sum over the atoms from the gas": -1.11}, "work_function_eV": 4.72, "dipole_e_Å": 0.35, "other_bonds_since_the_reactants": "Re50–F69, Re51–C65, Re61–F69 and Re62–C65 formed"}]}, "structures": {"about": "Positions in Å of the reacting groups and the atoms that hold them, with the vacuum along +z. The minima and saddles are r²SCAN+rVV10's. The slab is periodic in its plane, so two bonded atoms may be printed a cell apart.", "the path's start": "Re49 1.38 0.78 12.60; Re50 0.00 3.18 12.65; Re51 -1.38 5.57 12.60; Re61 -1.38 0.78 12.60; Re62 -2.76 3.18 12.60; C65 -0.82 3.87 15.93; H66 -0.55 3.62 16.95; H67 -1.84 3.57 15.70; H68 -0.66 4.92 15.71; F69 0.05 3.12 15.10", "the saddle": "Re49 1.40 0.78 12.60; Re50 -0.01 3.19 12.65; Re51 -1.38 5.56 12.61; Re61 -1.39 0.80 12.64; Re62 -2.78 3.19 12.59; C65 -1.34 2.42 16.12; H66 -0.98 1.58 16.69; H67 -2.36 2.39 15.76; H68 -0.86 3.38 16.22; F69 -0.47 1.88 14.47", "the path's end": "Re49 1.43 0.76 12.63; Re50 0.03 3.22 12.68; Re51 -1.38 5.61 12.62; Re61 -1.43 0.74 12.63; Re62 -2.80 3.17 12.65; C65 -1.41 4.05 14.31; H66 -0.57 3.62 14.89; H67 -2.32 3.51 14.69; H68 -1.51 5.09 14.73; F69 0.02 1.48 14.14"}, "run_times": ["search for the step's paths with the learned potential PET-MAD and D3(BJ) (69 atoms): 3,095 s on 16 vCPUs (Intel Xeon).", "starts for a second search with the learned potential PET-MAD and D3(BJ) (69 atoms): 217 s on 8 vCPUs (AMD EPYC).", "searches for saddles and their ends with a learned potential, and not DFT (69 atoms): 58 s on one shared H100.", "r²SCAN+rVV10 relaxation, with the learned potential PET-MAD choosing the steps, 6 runs (64 to 69 atoms): 109 to 331 s each on 16 vCPUs (AMD EPYC, AMD EPYC 9755, Intel Xeon).", "r²SCAN+rVV10 single point, with a search for lower electronic states, 12 runs (64 to 69 atoms): 444 to 1,454 s each on 16 vCPUs (AMD EPYC, AMD EPYC 9755, Intel Xeon).", "r²SCAN+rVV10 relaxation of a molecule in the DFT code, with the learned potential PET-MAD choosing the steps (5 atoms): 12 s on 8 vCPUs (AMD EPYC).", "r²SCAN+rVV10 single point of a molecule in the DFT code, with a search for lower electronic states (5 atoms): 22 s on 8 vCPUs (AMD EPYC).", "r²SCAN+rVV10 search for saddles and their ends in the DFT code, with the learned potential PET-MAD choosing the steps, 2 runs (69 atoms): 5,391 to 15,720 s each on 16 vCPUs (AMD EPYC, Intel Xeon).", "rev-vdW-DF2 single point, with a search for lower electronic states, 2 runs (64 to 69 atoms): 464 to 494 s each on 16 vCPUs (Intel Xeon, Intel Xeon 6975P-C).", "RPBE single point, with a search for lower electronic states, 2 runs (64 to 69 atoms): 456 to 513 s each on 16 vCPUs (AMD EPYC 9755, Intel Xeon).", "rev-vdW-DF2 single point of a molecule in the DFT code, with a search for lower electronic states (5 atoms): 15 s on 8 vCPUs (AMD EPYC).", "RPBE single point of a molecule in the DFT code, with a search for lower electronic states (5 atoms): 9 s on 8 vCPUs (AMD EPYC).", "rev-vdW-DF2 single points on 3 structures in the DFT code, with a search for lower electronic states (69 atoms): 984 s on 16 vCPUs (AMD EPYC).", "RPBE single points on 3 structures in the DFT code, with a search for lower electronic states (69 atoms): 1,220 s on 16 vCPUs (AMD EPYC).", "r²SCAN+rVV10 force constants by finite differences in the DFT code, 4 runs (64 to 69 atoms): 570 to 3,383 s each on 16 vCPUs (AMD EPYC, Intel Xeon).", "r²SCAN+rVV10 force constants by finite differences in the DFT code (5 atoms): 70 s on 8 vCPUs (AMD EPYC)."]}